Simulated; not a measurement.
{"formula": "Hg3MnO2F6", "space_group": "P-3m1", "property": "magnetic ground state among collinear orders", "method": {"name": "r²SCAN+U+rVV10 (U = 1.7 eV on Mn)", "program": "our DFT code", "known_error": "On oxides and halides with a U in our tests, it told rightly whether a magnet has a net moment or is an antiferromagnet in 158 of 184, missed measured ordered moments by 0.3 μB on average, and gave an order to 10 of 11 that really have none. Its competing phases and elements may have used any of our builds. Put on one zero, their energies agreed within 0.13 meV per atom in nine of ten, but about one magnetic run in fifty ended in another state."}, "notes": ["The moments are spins alone, and a site's is that within a sphere whose radius is about 0.4 of its atom's shortest bond.", "The values with spin–orbit coupling rest on a further run, with no atom moved and the spins started along c. All the others leave it out.", "In our tests on five chlorides and bromides, the gap in r²SCAN with a U was up to 1.5 eV too narrow. We have tested no fluoride, whose gap may be several eV too narrow."], "caution": "Some of these results are doubtful; see the notes after them.", "structure": {"cell": {"a": 6.796, "c": 4.747}, "sites": [["Hg", "3e", 0.5, 0, 0], ["Mn", "1b", 0, 0, 0.5], ["O", "2d", "1/3", "2/3", 0.1258], ["F", "6i", 0.1272, 0.8728, 0.7157]], "relaxed_in": "r²SCAN+U+rVV10 (U = 1.7 eV on Mn)", "starting_structure": "a guess, made by putting other elements into another crystal's structure, and relaxing or resizing it with learned potentials"}, "values": {"magnetic_order": "antiferromagnetic", "kind_of_order_is_decided_in_this_method": true, "net_moment_μB_per_formula_unit": 0.0, "site_moments_μB": {"Mn": [2.52, -2.52]}, "with_spin_orbit": {"sizes_of_spin_moments_μB": {"Mn": 2.52}}, "without_it_on_the_same_k_points": {"sizes_of_spin_moments_μB": {"Mn": 2.52}}, "list_of_orders": [{"order": "the ground state's order (spins opposed in all of the Mn–Mn pairs at 4.75 Å and none at 6.80 Å)", "energy_meV_per_magnetic_atom": -0.8}, {"order": "spins opposed in all of the Mn–Mn pairs at 4.75 Å and 2/3 at 6.80 Å", "energy_meV_per_magnetic_atom": -0.6}, {"order": "spins opposed in none of the Mn–Mn pairs at 4.75 Å and 2/3 at 6.80 Å", "energy_meV_per_magnetic_atom": -0.2}, {"order": "parallel spins", "energy_meV_per_magnetic_atom": 0}]}, "ground_state": {"method": "r²SCAN+U+rVV10", "program": "our DFT code", "energy_above_hull_meV_per_atom": 22}, "repeats": [{"of": "relaxation and ground state", "report": ["VASP relaxed Hg₃MnO₂F₆ again in r²SCAN+U+rVV10, from our DFT code's structure but with its own starting spins, with VASP's own PAW files. Our DFT code's values are in brackets.", "It has space group P-3m1, with a = 6.799 Å (6.796 Å), c = 4.757 Å (4.747 Å), and no atom shifted by more than 0.005 Å within the cell.", "Formation energy: −1.704 eV per atom (−1.700).", "Volume: 15.87 Å³ per atom (15.82).", "Gap: 2.52 eV (2.54).", "Net moment: 3.00 μB per formula unit (0.00).", "Largest site moment: 2.53 μB (2.52).", "VASP's U acts within its atomic spheres, on other orbitals than our DFT code's, so the codes differ more than they would without a U. VASP's fitted energies for Mn, O and F were matched to our DFT code's results, so the formation energies agree partly by construction.", "Magnetism: undecided, since the lowest states are too close to rank with confidence. One has opposed spins and no net moment, and the results here are for another, which is ferromagnetic, with a net moment of 3.00 μB per formula unit (μ₀M = 0.184 T). The moments within atomic spheres, whose radii are about 0.4 of each atom's shortest bond and so grow with it, are Mn 2.53 μB.", "No state is clearly lower than this one, of those found from five collinear starts. On the structure relaxed from parallel spins, rougher runs with fewer k-points give the states these energies in meV per Mn, by the share of Mn–Mn pairs that are opposed: all at 4.77 Å and none at 6.79 Å, −2.2; parallel, 0; all at 4.77 Å and 2/3 at 6.79 Å, +1.9; none at 4.77 Å and 2/3 at 6.79 Å, +29. With each relaxed and with the full k-points, the best other state lies 1.1 meV per Mn lower. That is within these runs' error, and here parallel spins are shown. The list leaves out the state without moments, which lies at +3573."], "run_times": {"this_calculation": ["VASP, r²SCAN+U+rVV10 single point, 5 runs (light settings): from 3.3 min (12 atoms, 36 k-points) to 13 min (24 atoms, 18 k-points, spin-polarised) on 4 vCPUs, summing to 34 min.", "VASP, r²SCAN+U+rVV10 single point, 3 runs (24 atoms, spin-polarised): from 8.9 min (24 k-points, light settings) to 27 min (72 k-points) on 16 vCPUs, summing to 46 min.", "The learned potential PET-OMat, finite-difference Hessian to precondition DFT's relaxation, 3 runs: from 8 s (12 atoms) to 10 s (24 atoms) on 4 vCPUs (AMD EPYC), summing to 27 s.", "VASP, r²SCAN+U+rVV10 relaxation, 2 runs (12 atoms, spin-polarised, 3 steps): 7.9 min (36 k-points) and 18 min (144 k-points) on 16 vCPUs (AMD EPYC).", "VASP, r²SCAN+U+rVV10 relaxation, 2 runs (24 atoms, 72 k-points, spin-polarised, 3 steps): 37 to 53 min each on 32 vCPUs (AMD EPYC).", "VASP, r²SCAN+U+rVV10 single point with band energies (12 atoms, 144 k-points, bands at 73 k-points, spin-polarised): 12 min on 16 vCPUs (AMD EPYC).", "Together these used 72 vCPU-hours."]}}], "notes_on_the_results": {"notes": ["By their coarse meshes of k-points, the list's energies can be several meV off.", "The lowest orders that were compared lie within 1 meV per magnetic atom of each other, so in this method the crystal would order only below about 10 K, if at all, unless other pairs of spins couple more strongly.", "The crystal lies 22 meV per atom above another structure of this formula, one from our own calculations in space group R-3m.", "Spins are opposed in all of the Mn–Mn pairs at 4.75 Å and in none at 6.80 Å. The spins form alternating (001) layers, 4.7 Å apart.", "This is the lowest state found from five collinear starts. The list's distances and energies, per Mn, are from rougher runs with fewer k-points, on the structure relaxed from parallel spins. With the full k-points, and relaxed only where that promised a gain, this state lies 0.8 meV per Mn below parallel spins. Relaxing this order promised next to no gain, so its structure is the one to which the parallel start relaxed. The list leaves out the state without moments, which lies at +3672."]}}